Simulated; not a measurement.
{"step": "RhCl(CO)2* → RhCl(CO)* + CO*", "covered_by": "N(CH3)2*, 6 in the cell, or 3.8 a nm²", "face": "MnP-type RhSi(011)", "about": "Part of a network of reactions for the thermal atomic layer deposition of RhSi on itself. The slab was cut from the crystal at rev-vdW-DF2's lattice (a = 5.570, b = 3.107, c = 6.393 Å), and is 7.0 Å thick, with its lowest 50% of atoms held and Si outermost. In rev-vdW-DF2 it had the lowest surface energy of 38 endings of 9 low-index faces that aren't polar, each in its smallest cell, at chemical potentials midway between those of the film's equilibria with its two neighbouring solids. In rev-vdW-DF2's tests of this slab with Cl, CO and an adatom, a finer k-mesh than the energies' moved an energy of adsorption by up to 0.02 eV (1.2%), and more held layers by 0.05 eV (3.8%), where the percentages are of those energies' mean size. The film is taken to be this form of the crystal, though it may grow in another, or be amorphous.", "method": "Plane-wave PAW DFT in our DFT code. rev-vdW-DF2 made the structures and vibrations, from starts that learned potentials proposed, and r²SCAN+rVV10, optB88-vdW and RPBE are single points on those structures. optB88-vdW is close kin to rev-vdW-DF2, so their agreement shows little. RPBE has no dispersion, so it binds large fragments too weakly, to the slab and to each other. A star marks what is adsorbed. Energies are electronic, with no zero-point energy unless they say so. PET-MAD ran with D3 dispersion. The slab is Rh48Si48, with its lowest 48 atoms held, in a cell of 1.58 nm² by 25 Å, with a dipole correction. Its k-mesh is 2×2 shifted for structures and 2×2 shifted for energies, which are extrapolated from a Gaussian smearing of 0.2 eV. Each energy had a search for lower electronic states. rev-vdW-DF2's also tested for a magnet, and the other methods have spin only where it found one. In a bond or a structure the slab's atoms are marked (s) and the layer's (l), and z is from the slab's highest atom under the layer alone. Atoms count as bonded within 1.22 times the sum of their covalent radii plus 0.1 Å, and hollows of different stacking aren't told apart. Wavenumbers are with the slab held still, so by the reduced mass the stretch of a bond to one of its atoms is too low, by up to about half where that atom is much the lighter. The layer is held still too, so the stretch of a heavy atom's bond to one of its light atoms can be several times too low. The layer's copies are spectators, and whatever the equation names is added to them. Every structure has that same count, which stay whole on the slab but are arranged anew, and its energy is taken against the layer alone, as its own search arranged it, which needn't be the lowest way. What is added can squeeze the spectators into the rest of a small cell, which can cost more than on a wide face at this coverage. Only a metal atom that is added, bare or in a complex, may bond to spectators, and not if one of its ligands is their like. Any other bond to one counts as another species, and so as another step. Whether such a layer would form, or last at a process's temperature, isn't tested here. Each reactant and product is at its lowest found, in a cell of its own with the whole layer. But RhCl(CO)2* was sought by landing the free molecule, so a lower form may lie behind a barrier. A path may pass through such a form, and the values still count from the given one.", "the_layer_alone_in_rev-vdW-DF2": {"copies_by_their_bonds": {"N to 1 Si": 6}}, "search": "The learned potential PET-MAD began 18 scans and 40 guesses with the bonds half made, tried tops in 64 further arrangements of the spectators, and refined the lowest. DFT tried 3 of its lowest paths, and a lower one may exist. Moves between sites, of the spectators too, are taken to be faster than the step.", "known_errors": ["Against 15 barriers of small molecules on Ru, Rh, Ir and NiAl, derived from measurements (three are those of functionals that match molecular beams, one of them RPBE), the mean absolute error was 0.41 eV (46% of the mean size) in rev-vdW-DF2, 0.50 (55%) in r²SCAN+rVV10, 0.35 (39%) in optB88-vdW and 0.16 (18%) in RPBE. On average rev-vdW-DF2 put the 7 from the gas 0.56 eV (77%) too low, the 5 splittings on the surface 0.29 eV (31%) too low and the 3 recombinations 0.28 eV (22%) too high. In rev-vdW-DF2, 29 differences between them of over 0.2 eV (0.87 on average) were 58% off, and 86% had the right sign. So rev-vdW-DF2 missed our pass mark (0.2 eV and 25%, with differences under 50% off and 85% right in sign). RPBE met it. Trends between faces are barely tested. No measured case had a halogen, a precursor or a large ligand, or was on Mo or a silicide.", "In all 26 whole reactions that were checked against tabulated enthalpies (of metal halides, carbonyls and RuO₄), all four methods put the way from the gaseous precursor to the film too far uphill, by a mean 1.6 to 1.9 eV a molecule (47% to 57% of the mean size). Their spread doesn't show this error, and how it's shared among the steps is unknown.", "That check is of clean faces. Among spectators only two values were checked, water's binding among O on Ru and CO's barrier to burning among O on Rh (with 0.44 of a layer, against the measured 0.5), and the mean absolute error was 0.18 eV (20% of the mean size) in rev-vdW-DF2, 0.33 (37%) in r²SCAN+rVV10, 0.18 (21%) in optB88-vdW and 0.27 (30%) in RPBE. These are too few for a pass.", "A lower arrangement may exist. A fragment that is no step's reactant has seldom had such a start.", "Of 161 random states and tops on covered faces, a search twice as long from another seed found one lower by over 0.1 eV for 29 (18%), by 1.12 eV at most, and only a higher one for 25. It found one for 1 of the 2 that had none.", "In 14 random cases with no spin in the narrower cells, VASP's r²SCAN+rVV10 gave the saddles' heights over their two ends within 0.008 eV of this program's on average (1.0% of their mean size), and 0.04 eV at worst."], "outcome": "The top is a saddle that was converged on DFT's forces, with a negative curvature along its mode. DFT relaxations from its two sides gave the structures before and after it. Those could stop at 0.05 eV/Å, so either may be a shelf and no true minimum.", "top_above_the_reactants_eV": {"covered": {"rev-vdW-DF2": 0.97, "r²SCAN+rVV10": 1.04, "optB88-vdW": 0.97, "RPBE": 1.02, "range": "0.07 eV, 7% of their mean size (0.07 eV without RPBE)"}, "clean": {"rev-vdW-DF2": 0.51, "r²SCAN+rVV10": 0.55, "optB88-vdW": 0.41, "RPBE": 0.13}}, "top_above_the_free_molecule_eV": {"covered": {"rev-vdW-DF2": -2.36, "r²SCAN+rVV10": -2.7, "optB88-vdW": -2.37, "RPBE": 0.17, "range": "2.87 eV, 151% of their mean size (0.34 eV without RPBE)", "signs": "differ, but only by RPBE's"}, "clean": {"rev-vdW-DF2": -3.01, "r²SCAN+rVV10": -3.28, "optB88-vdW": -3.05, "RPBE": -1.87}}, "rise_of_the_top_from_the_clean_face_eV": {"rev-vdW-DF2": 0.65, "r²SCAN+rVV10": 0.58, "optB88-vdW": 0.68, "RPBE": 2.03, "range": "1.45 eV, 147% of their mean size (0.10 eV without RPBE)", "signs": "agree"}, "entrance": "PET-MAD pressed the molecule through the layer onto the slab and lifted it off in several ways, and DFT relaxed only the highest point of the lowest one or two, with the height of its centre held and springs that keep its bonds from stretching far, which can raise it. A point whose layer then moved by over 0.8 Å is passed over, so the easiest way in may be lower. It lay 6.1 Å from the slab, and at -0.29 eV against the free molecule in rev-vdW-DF2. So no clear barrier over the gas was seen, but the potential may hide one further in. The layer moved by up to 0.7 Å in that relaxation, so a point further in may lie higher.", "rates": {"about": "By transition-state theory, at kT/h over the highest in free energy of the top and the two sides, with no tunnelling, diffusion or count of equivalent paths. Where two fragments meet, a constant is per site, and is to be multiplied by both coverages. The adsorbate's atoms vibrate harmonically on a rigid slab, with imaginary modes and those under 50 cm⁻¹ raised to that, which understates the entropy of what is loosely bound. They leave out the layer's own vibrations and the entropy of its arrangements. The products apart have no energy here, so no rise to them is counted.", "°C": [200, 300, 400], "forward": {"rev-vdW-DF2_zero_point_change_to_the_top_eV": -0.03, "rev-vdW-DF2_prefactor_over_the_top_at_300_°C_per_s": "1.0e+13", "log10_rate_constant_per_s": {"rev-vdW-DF2": [3.0, 4.8, 6.0], "r²SCAN+rVV10": [2.2, 4.1, 5.5], "optB88-vdW": [2.9, 4.7, 6.0], "RPBE": [2.4, 4.3, 5.6], "range": [0.8, 0.7, 0.5], "range_without_RPBE": [0.8, 0.7, 0.5]}}, "from_the_gas": {"about": "Of an ideal gas that is trapped at every collision, and then either leaves or takes this step, on 15 sites a nm². It assumes a free way to where the path begins, which may be a ready hole in the layer, so the real chance may be orders of magnitude lower.", "collisions_per_site_and_s_at_10_Pa": [5800.0, 5300.0, 4900.0], "log10_chance_per_collision_if_the_way_in_is_free": {"rev-vdW-DF2": [0.0, 0.0, 0.0], "r²SCAN+rVV10": [0.0, 0.0, 0.0], "optB88-vdW": [0.0, 0.0, 0.0], "RPBE": [-8.5, -8.1, -7.7], "range": [8.5, 8.1, 7.7], "range_without_RPBE": [0.0, 0.0, 0.0]}}}, "in_rev-vdW-DF2": {"apart": {"RhCl(CO)2*": "Rh to 4 Rh and 2 Si; C to 1 Rh (×2); Cl to 1 Si"}, "along_the_path": {"before": {"eV_against_the_top_on_the_structures_mesh": -0.66, "parting_Rh1–C2_Å": 2.0, "bonded": "Rh to 4 Rh and 2 Si; C to 1 Rh (×2); Cl to 1 Si"}, "top": {"eV_against_the_top_on_the_structures_mesh": 0.0, "parting_Rh1–C2_Å": 3.38, "bonded": "Rh to 4 Rh and 2 Si; C to 2 Rh; C to 1 Rh; Cl to 1 Si"}, "after": {"eV_against_the_top_on_the_structures_mesh": -0.06, "parting_Rh1–C2_Å": 3.75, "bonded": "Rh to 4 Rh and 2 Si; C to 2 Rh; C to 1 Rh; Cl to 1 Si"}}, "at_the_top": {"bonds_to_the_slab_Å": {"Rh1–Si(s)": [2.34, 2.38], "Rh1–Rh(s)": [2.67, 2.78, 2.91, 2.93], "C2–Rh(s)": [1.96, 2.38], "C4–Rh(s)": [2.15], "Cl6–Si(s)": [2.25]}, "own_bonds_Å": {"C2–O3": 1.17, "Rh1–C4": 1.95, "C4–O5": 1.18, "Rh1–Cl6": 2.64}, "bader_charge_e": -1.44, "bader_charges_e": {"Rh1": -0.17, "C2": 0.81, "O3": -1.12, "C4": 0.8, "O5": -1.12, "Cl6": -0.64}, "work_function_eV": {"the_layer_alone": 3.89, "with_it": 4.22}, "wavenumbers_cm-1": "101i 87 93 122 132 156 165 181 198 240 244 341 359 375 401 462 1792 1858", "to_the_nearest_spectators_Å": ["O5–H(l) 2.48", "O3–H(l) 2.60", "Cl6–H(l) 2.62"], "structure_Å": "Rh1 0.00 0.00 0.66; C2 -1.21 -3.15 0.81; O3 -1.58 -3.24 1.92; C4 0.03 1.84 1.29; O5 0.23 2.55 2.21; Cl6 1.66 -1.26 2.27; Si(s) -0.07 -0.06 -1.72; Rh(s) -2.36 -0.28 -1.06; Rh(s) 2.01 1.12 -1.12; Rh(s) -0.69 2.19 -0.71; Rh(s) -0.32 -2.38 -0.75; Si(s) 1.87 -1.27 0.04; Rh(s) -1.73 -4.78 -0.85; H(l) -1.90 3.80 1.96; H(l) -2.76 -5.29 3.00; H(l) 2.45 1.19 2.75"}}, "doubts": ["Some of these results are doubtful; see the notes after them."], "notes_on_the_results": {"doubts": ["On PET-MAD 30 of 112 starts of RhCl(CO)2* on the clean face broke up, so it may split as it lands. Its state is only the lowest that stayed whole."]}, "run_times": ["a search for a fragment's layers with the learned potential PET-MAD (186 atoms): 5,794 s on 16 vCPUs (AMD EPYC).", "anneals by molecular dynamics, and relaxations with a learned potential, and not DFT (150 atoms): 97 s on one shared H100.", "relaxations with a learned potential, and not DFT (150 atoms): 2 s on one shared H100.", "rev-vdW-DF2 relaxation of a slab in our DFT code, 5 runs (150 atoms): 252 to 490 s each on 16 vCPUs (AMD EPYC, Intel Xeon).", "rev-vdW-DF2 single point on a slab in our DFT code, with a search for lower electronic states, 3 runs (150 to 156 atoms): 92 to 922 s each on 16 vCPUs (AMD EPYC, Intel Xeon).", "a search for a fragment's poses with the learned potential PET-MAD (102 atoms): 1,365 s on 16 vCPUs (AMD EPYC).", "a search for a step's saddles with the learned potential PET-MAD, 2 runs (102 to 156 atoms): 1,300 to 3,166 s each on 16 vCPUs (AMD EPYC, Intel Xeon).", "a search for a fragment's poses among spectators with the learned potential PET-MAD (156 atoms): 2,166 s on 16 vCPUs (Intel Xeon).", "rev-vdW-DF2 search for a saddle and its ends in our DFT code, with the learned potential PET-MAD choosing the steps (156 atoms): 2,751 s on 16 vCPUs (Intel Xeon).", "r²SCAN+rVV10 single point on a slab in our DFT code, with a search for lower electronic states, 2 runs (150 to 156 atoms): 163 to 218 s each on 16 vCPUs (AMD EPYC, Intel Xeon).", "optB88-vdW single point on a slab in our DFT code, with a search for lower electronic states, 2 runs (150 to 156 atoms): 40 to 129 s each on 16 vCPUs (AMD EPYC, Intel Xeon).", "RPBE single point on a slab in our DFT code, with a search for lower electronic states, 2 runs (150 to 156 atoms): 39 to 49 s each on 16 vCPUs (AMD EPYC, Intel Xeon).", "rev-vdW-DF2 force constants of an adsorbate by finite differences in our DFT code (156 atoms): 777 s on 16 vCPUs (AMD EPYC)."]}